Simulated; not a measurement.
{"formula": "Zr2TiN3", "space_group": "I4/mmm", "property": "optical response and colour of a metal", "method": {"name": "r²SCAN", "program": "dft", "known_error": "In our tests on 21 metals, its reflectance near 633 nm missed the measured one by 4 percentage points in the median, but by 19 to 28 in copper, TiN and AuAl₂, and in an earlier test by 38 in VN."}, "notes": ["The spectrum is that of independent particles, without local fields or spin–orbit coupling. The free electrons' damping isn't calculated, but taken as 0.1 eV. The transitions between bands are smeared by 0.1 eV, and their lifetimes, which would smooth peaks and dips, are left out.", "A reflectance is a flat surface's at normal incidence, and the colour is that of its mirror reflection in daylight. They and ε are means over polarisations. The film is free-standing and has that mean ε, and the sunlight is AM1.5G. The sphere is far smaller than the wavelength, and a value for a range is a mean over photon energy.", "The lowest plasmon is taken as the first energy at which ε₁ rises through zero with an ε₂ under 2, or under 5 if that zero is sharp. The strongest peak of energy loss can lie far higher."], "values": {"unscreened_plasma_energy_of_free_electrons_eV": 7.08, "least_unscreened_plasma_energy_over_polarisations_eV": 4.77, "polarisation_of_plasmon_and_onset": "across c", "lowest_plasmon_eV": 3.07, "interband_onset_eV": null, "width_of_clear_window_above_plasmon_eV": 0.0, "reflectance_percent": {"450 nm": 53, "550 nm": 79, "633 nm": 88, "650 nm": 89}, "permittivity_at_633_nm": {"ε1": -12, "ε2": 3.5}, "interband_ε2": {"0.5 eV": 6.3, "0.75 eV": 30, "1 eV": 37, "1.25 eV": 13, "1.5 eV": 7.4, "2 eV": 2.7, "3 eV": 1.7, "5 eV": 5.2}, "plasmonic_quality_−ε1/ε2_at_633_nm": 3.5, "colour_CIELAB": {"L*": 91, "a*": 0, "b*": 22, "C*": 22}, "sunlight_absorbed_by_an_opaque_piece_percent": 21, "daylight_through_a_10_nm_film_percent": 62, "width_of_hyperbolic_range_eV": 0.14, "absorption_of_a_small_sphere_in_water_um2_per_um3": {"400 to 700 nm": 55, "700 to 1350 nm": 1.7}, "mean_interband_ε2_from_800_to_2500_nm": 21}, "structure": {"cell": {"a": 3.178, "c": 13.478}, "sites": [["Zr", "4e", 0, 0, 0.3395], ["Ti", "2a", 0, 0, 0], ["N", "2b", 0, 0, 0.5], ["N", "4e", 0, 0, 0.1645]], "relaxed_in": "r²SCAN", "starting_structure": "a calculated one from the Alexandria database"}, "ground_state": {"method": "r²SCAN", "program": "dft", "energy_above_hull_meV_per_atom": 64, "magnetic_order": "none"}, "notes_on_the_results": {"notes": ["The free electrons' plasma energy is 7.08 eV (8.0 across c and 4.8 along c). The plasmon is given for light polarised across c, where the crystal conducts best. With the transitions between bands, the lowest plasmon lies at 3.07 eV, where that polarisation's ε₁ rises through zero and ε₂, with the free electrons' part, is 1.5. By axis, the lowest plasmons are: 3.07 eV across c and none under 8 eV (a zero at 0.56 eV is too damped) along c.", "Up to 8 eV, the mean ε₂ of the transitions between bands has a local peak of 54 at 0.9 eV. For light polarised across c, the ε₂ of the transitions between bands is already over 1 at 0.3 eV, the lowest energy that is looked at, so no onset is given. It is over 1 at the plasmon, so no clear window, in which it would stay under 1, opens there.", "At 633 nm, depending on the polarisation, it reflects 91% across c and 82% along c, a contrast of 10 points by the unrounded values.", "Between 0.5 and 5 eV, a small sphere of it in water absorbs with its most prominent peak at 2.64 eV, where its cross-section for each volume is 100 μm² per μm³ and ε is −2.8 + 2.2i for the polarisation that absorbs most. The sphere's plasmon needs ε₁ near −3.5 and a small ε₂.", "From 0.60 eV to 0.74 eV the crystal is hyperbolic: ε₁ is negative for one polarisation and positive for another, and in both larger in size than ε₂. The loss matters least at 0.64 eV, where ε is −152 + 28i across c and 43 + 20i along c. Its lower end is set by the positive ε₁, and just beyond it ε is 15 + 17i along c. Its upper end is set by the positive ε₁, and just beyond it ε is 88 + 88i along c."]}, "run_times": {"this_property": ["r²SCAN single point with independent-particle optics (6 atoms, 1,125 k-points, 67 bands, k·p interpolation between the k-points): 38 s on 4 vCPUs (AMD EPYC)."]}}